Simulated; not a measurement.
{"formula": "Cu2HgGeS4", "space_group": "Pmn2_1", "property": "infrared spectrum", "method": {"name": "r²SCAN, from the harmonic vibrations at Γ and the Born charges", "program": "dft", "known_error": "In our tests of r²SCAN on 200 measured infrared and Raman lines of 41 crystals, half of the frequencies were within 1.6% and nine in ten within 7%, soft ones worst, but no intensity was compared with a measurement."}, "notes": ["By symmetry, the optical modes are 10A2, seen in Raman spectra alone; and 13A1 + 9B1 + 13B2, seen in both Raman and infrared spectra.", "The lines are at their harmonic, transverse frequencies. Stability away from Γ wasn't calculated. Only some are described one by one, mostly the strongest. Intensities are areas, averaged over directions and for a mole of the formula as it's written. A relative one has the largest as 100, and is null where symmetry forbids the line. Brackets give the direction of the field that is absorbed. Only the main shares of the kinetic energy are given. A line with no motion named may still stretch bonds.", "The remaining notes are on the crystal's structure and ground state.", "The ground state's two gaps alone don't show whether spin–orbit coupling has inverted the bands.", "r²SCAN puts Cu's and Ag's filled d levels too high, so such a compound's gap is typically 0.6 to 1.1 eV too narrow, and can close."], "caution": "Some of these results are doubtful; see the notes after them.", "structure": {"cell": {"a": 7.705, "b": 6.544, "c": 6.315}, "sites": [["Cu", "4b", 0.2494, 0.17, 0], ["Hg", "2a", 0, 0.3448, 0.4949], ["Ge", "2a", 0, 0.6776, 0.0033], ["S", "2a", 0, 0.3433, 0.0911], ["S", "2a", 0, 0.7089, 0.6479], ["S", "4b", 0.2297, 0.8447, 0.1381]], "relaxed_in": "r²SCAN", "starting_structure": "a calculated one from the Materials Project"}, "values": {"infrared_active_lines": 35, "strongest_line_cm-1": 359, "its_intensity_km_per_mol": 324, "total_intensity_km_per_mol": 1866, "highest_polar_longitudinal_frequency_cm-1": 392, "lines": [{"frequency_cm-1": 33, "symmetry": "A2", "relative_intensity": null, "raman_active": true, "kinetic_energy": "Hg 86%"}, {"frequency_cm-1": 135, "symmetry": "B1 (∥ a)", "relative_intensity": 16, "raman_active": true, "kinetic_energy": "Cu 47%, Ge 25%, S 18%"}, {"frequency_cm-1": 226, "symmetry": "A1 (∥ c)", "relative_intensity": 20, "raman_active": true, "kinetic_energy": "S 88%"}, {"frequency_cm-1": 240, "symmetry": "B1 (∥ a)", "relative_intensity": 77, "raman_active": true, "kinetic_energy": "S 81%", "motion": "stretches Cu–S"}, {"frequency_cm-1": 251, "symmetry": "A1 (∥ c)", "relative_intensity": 93, "raman_active": true, "kinetic_energy": "S 79%"}, {"frequency_cm-1": 251, "symmetry": "B2 (∥ b)", "relative_intensity": 47, "raman_active": true, "kinetic_energy": "S 82%"}, {"frequency_cm-1": 359, "symmetry": "B1 (∥ a)", "relative_intensity": 100, "raman_active": true, "kinetic_energy": "S 74%, Ge 26%", "motion": "stretches Ge–S"}, {"frequency_cm-1": 359, "symmetry": "A1 (∥ c)", "relative_intensity": 45, "raman_active": true, "kinetic_energy": "S 75%, Ge 25%", "motion": "stretches Ge–S"}, {"frequency_cm-1": 369, "symmetry": "A1 (∥ c)", "relative_intensity": 36, "raman_active": true, "kinetic_energy": "S 75%, Ge 25%", "motion": "stretches Ge–S"}, {"frequency_cm-1": 386, "symmetry": "B2 (∥ b)", "relative_intensity": 38, "raman_active": true, "kinetic_energy": "S 73%, Ge 27%", "motion": "stretches Ge–S"}], "all_absorbing_lines_cm-1": [40, 43, 48, 60, 61, 77, 82, 98, 107, 108, 125, 135, 141, 151, 156, 165, 226, 240, 244, 251, 251, 252, 270, 271, 273, 287, 288, 288, 331, 332, 359, 359, 359, 369, 386], "their_relative_intensities": [0, 5, 0, 2, 4, 0, 1, 0, 1, 0, 1, 16, 10, 1, 5, 0, 20, 77, 15, 93, 47, 3, 9, 1, 7, 4, 0, 9, 14, 0, 100, 13, 45, 36, 38]}, "ground_state": {"method": "r²SCAN", "program": "dft", "energy_above_hull_meV_per_atom": 1, "magnetic_order": "none"}, "notes_on_the_results": {"notes": ["The second strongest line, at 251 cm⁻¹, is 93% as strong as the strongest, so a small error could make them change places.", "The Born charges, as means over directions and each element's atoms, are 0.76 for Cu, 2.64 for Hg, 2.85 for Ge and −1.75 for S.", "Spin–orbit coupling may invert the bands, and these values, which leave it out, could then be far off."]}, "run_times": {"this_property": ["r²SCAN DFPT Γ-point phonons, permittivity and Born charges with their ground state (16 atoms, 120 k-points, 1,200-point k-mesh for the field's response in a reduced basis): 15 min on 16 vCPUs (AMD EPYC).", "r²SCAN DFPT permittivity and Born charges with their ground state (16 atoms, 490 k-points, 5,184-point k-mesh for the field's response in a reduced basis): 14 min on 32 vCPUs (AMD EPYC).", "Together these used 12 vCPU-hours."]}}